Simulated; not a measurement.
{"formula": "RbK3(TeO3)2", "space_group": "P-3", "property": "refractive index and optical absorption", "method": {"name": "r²SCAN by independent particles, moved to HSE06's gap, without excitons, local fields, phonons or spin–orbit coupling", "program": "dft", "known_error": "In our tests on 54 crystals with direct gaps over 1.2 eV, it missed the refractive index measured below the gap by 3% on average, while Abbe numbers were about a quarter too high, and absorption near the edge was often only half the measured."}, "notes": ["Local fields, which are strong in a molecule or a molecular ion, would lower the index most along its bonds, and can halve the birefringence. If p, d or f levels of Te form a band edge, spin–orbit coupling mixes them, which can brighten a weak or forbidden transition, though not one that parity forbids, and can shrink the spread between polarisations.", "Coordinates of k are in the reciprocal axes of the conventional cell.", "The remaining notes are on the crystal's structure and ground state.", "The gap in r²SCAN is typically 20 to 30% too narrow, by our tests."], "values": {"refractive_index_at_long_wavelengths": 1.7, "electronic_permittivity": 2.91, "refractive_index_at_589_nm": 1.74, "refractive_index_at_589_nm_by_polarisation": {"across c": 1.77, "along c": 1.67}, "birefringence_at_long_wavelengths": 0.095, "birefringence_at_589_nm": 0.107, "abbe_number": 30, "onset_of_direct_absorption_at_1_per_μm_eV": 4.93, "onset_above_band_gap_eV": 0.2, "onset_of_direct_absorption_at_10_per_μm_eV": 5.11, "direct_absorption_at_589_nm_per_μm": 0, "efficiency_of_an_ideal_solar_cell_0.5_μm_thick_by_direct_absorption_percent": 0.0}, "structure": {"cell": {"a": 6.36, "c": 7.241}, "sites": [["Rb", "1a", 0, 0, 0], ["K", "1b", 0, 0, 0.5], ["K", "2d", "1/3", "2/3", 0.3771], ["Te", "2d", "1/3", "2/3", 0.8433], ["O", "6g", 0.1048, 0.3838, 0.7256]], "relaxed_in": "r²SCAN", "starting_structure": "a calculated one, made by putting other elements into a structure from the Materials Project or the Crystallography Open Database and relaxing it with the learned potential PET-OMat"}, "ground_state": {"method": "r²SCAN", "program": "dft", "energy_above_hull_meV_per_atom": 6, "magnetic_order": "none"}, "notes_on_the_results": {"notes": ["Every transition is moved up by 0.84 eV, which makes the least direct gap 4.93 eV, as in HSE06. The band gap in HSE06 is 4.73 eV, and without phonons nothing is absorbed between the two.", "The transition across r²SCAN's least direct gap, at a point near k = (0.66, −0.33, 0.2), is weak: its Kane energy 2|p|²/m is 0.68 eV, as a mean over polarisations (1.0 across c and 0.00 along c). That is summed over the 2 transitions within about 0.03 eV of the lowest. The first transition at that point whose mean Kane energy is 1 eV or more lies 1.15 eV higher.", "Some polarisation reaches 1 per μm at 4.93 eV, and at 5.16 eV all of them do, a spread of 0.23 eV. By axis, it is first reached at 4.93 eV across c and 5.16 eV along c.", "Up to 12 eV, the mean ε₂, smoothed by 0.1 eV, has 7 peaks, of which the lowest in energy and the most prominent are 2.5 at 5.6 eV, 2.6 at 7.7 eV, 3.3 at 8.8 eV and 3.0 at 10.6 eV.", "The onsets share the error of HSE06's gap. In our tests on crystals other than halides to which it gave 4 to 6 eV, HSE06 missed 14 measured band gaps by 0.4 eV on average, nearly always too narrow, and 28 edges of absorption by as much, either way."]}, "run_times": {"this_property": ["HSE06 single point with band energies (12 atoms, 18 k-points, bands at 3 k-points): 21 s on 16 vCPUs (Intel Xeon).", "r²SCAN single point with independent-particle optics (12 atoms, 81 k-points, 101 bands, k·p interpolation between the k-points): 26 s on 4 vCPUs (Intel Xeon).", "r²SCAN single point with independent-particle optics (12 atoms, 81 k-points, 1 k-point for the optics, 26 empty bands): 14 s on 4 vCPUs (Intel Xeon).", "Together these used 8.3 vCPU-minutes."]}}